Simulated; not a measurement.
{"formula": "LaBi2O4F", "space_group": "P4/mmm", "property": "refractive index and optical absorption", "method": {"name": "r²SCAN by independent particles, moved to HSE06's gap, without excitons, local fields, phonons or spin–orbit coupling", "program": "dft", "known_error": "In our tests on 54 crystals with direct gaps over 1.2 eV, it missed the refractive index measured below the gap by 3% on average, while Abbe numbers were about a quarter too high, and absorption near the edge was often only half the measured."}, "notes": ["If p, d or f levels of Bi form a band edge, spin–orbit coupling mixes them, which can brighten a weak or forbidden transition, though not one that parity forbids, and can shrink the spread between polarisations. r²SCAN misplaces the f levels of La, so the transitions from or to them are unreliable.", "The onsets share the error of HSE06's gap. In our tests on 150 semiconductors to which it gave 1 to 4 eV, HSE06 missed the measured gap by 0.3 eV on average, and was up to about 1 eV too narrow in ionic ones.", "The remaining notes are on the crystal's structure and ground state.", "The gap in r²SCAN is typically 20 to 30% too narrow, by our tests.", "With spin–orbit coupling a gap in r²SCAN is usually too narrow, so it needn't be nearer the real one than the gap without."], "caution": "Some of these results are doubtful; see the notes after them.", "structure": {"cell": {"a": 3.895, "c": 8.767}, "sites": [["La", "1a", 0, 0, 0], ["Bi", "2h", 0.5, 0.5, 0.2995], ["O", "4i", 0, 0.5, 0.1755], ["F", "1b", 0, 0, 0.5]], "relaxed_in": "r²SCAN", "starting_structure": "a calculated one from the Open Quantum Materials Database"}, "values": {"refractive_index_at_long_wavelengths": 2.17, "electronic_permittivity": 4.72, "refractive_index_at_589_nm": 2.28, "refractive_index_at_589_nm_by_polarisation": {"across c": 2.27, "along c": 2.3}, "birefringence_at_long_wavelengths": 0.012, "birefringence_at_589_nm": 0.034, "abbe_number": null, "onset_of_direct_absorption_at_1_per_μm_eV": 2.54, "onset_above_band_gap_eV": 0.47, "onset_of_direct_absorption_at_10_per_μm_eV": 3.99, "direct_absorption_at_589_nm_per_μm": 0, "efficiency_of_an_ideal_solar_cell_0.5_μm_thick_by_direct_absorption_percent": 9.3}, "ground_state": {"method": "r²SCAN", "program": "dft", "energy_above_hull_meV_per_atom": 89, "magnetic_order": "none"}, "notes_on_the_results": {"notes": ["Every transition is moved up by 0.66 eV, which makes the least direct gap 2.46 eV, as in HSE06. The band gap in HSE06 is 2.07 eV, and without phonons nothing is absorbed between the two.", "The transition across r²SCAN's least direct gap, at Γ, is weak: its Kane energy 2|p|²/m is 0.87 eV, as a mean over polarisations (0.00 across c and 2.6 along c). The first transition at that point whose mean Kane energy is 1 eV or more lies 0.14 eV higher.", "Some polarisation reaches 1 per μm at 2.47 eV, and at 2.64 eV all of them do, a spread of 0.17 eV. By axis, it is first reached at 2.64 eV across c and 2.47 eV along c.", "Up to 9 eV, the mean ε₂, smoothed by 0.1 eV, has peaks of 6.7 at 6.2 eV and 7.0 at 7.3 eV.", "The mean index rises by 0.1353 from 656 to 486 nm, for an Abbe number of 9.4, which doesn't count, since the crystal absorbs at or near those wavelengths.", "Sunlight (AM1.5G) offers 13.0 mA/cm² above the band gap of 2.07 eV, of which a film 500 nm thick on a mirror, with no reflection at its front, absorbs 5.8 by direct transitions. With only the radiative loss of a perfect absorber with that gap, a film's efficiency would be 9.3%. With so indirect a gap a real film also absorbs with a phonon's help, as silicon does, and could be far more efficient.", "Spin–orbit coupling, which is left out, narrows the least direct gap by 0.15 eV, and may move the onsets by as much."]}, "run_times": {"this_property": ["HSE06 single point with band energies (8 atoms, 147 k-points, bands at 6 k-points): 16 s on 16 vCPUs (AMD EPYC).", "r²SCAN single point with independent-particle optics (8 atoms, 128 k-points, 76 bands, k·p interpolation between the k-points): 38 s on 4 vCPUs (AMD EPYC).", "r²SCAN single point with independent-particle optics (8 atoms, 128 k-points, 1 k-point for the optics, 25 empty bands): 9 s on 4 vCPUs (AMD EPYC).", "Together these used 7.4 vCPU-minutes."]}}